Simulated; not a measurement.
{"formula": "Ba4CoRe2O12", "space_group": "R-3m", "property": "infrared spectrum", "method": {"name": "r²SCAN+U (U = 2.3 eV on Co), from the harmonic vibrations at Γ and the Born charges, with those charges from Berry phases, and with the electronic permittivity in HSE06", "program": "dft", "known_error": "In our tests of r²SCAN on 200 measured infrared and Raman lines of 41 crystals, half of the frequencies were within 1.6% and nine in ten within 7%, soft ones worst, but no intensity was compared with a measurement; none of those tests was on a magnet."}, "notes": ["In our tests HSE06's electronic permittivity was 5% below the measured one in MnO, and 7 to 25% below PBEsol+U's in four oxides.", "By symmetry, the optical modes are 7A1g + 9Eg, seen in Raman spectra alone; 7A2u + 9Eu, seen in infrared spectra alone; and 2A1u + 2A2g, seen in neither.", "Only a few kinds of bond are examined in naming a mode's motion, so it may also stretch others.", "The lines are at their harmonic, transverse frequencies. Stability away from Γ wasn't calculated. Intensities are areas, averaged over directions and for a mole of the formula as it's written. A relative one has the largest as 100, and is null where symmetry forbids the line. Brackets give the direction of the field that is absorbed. Only the main shares of the kinetic energy are given.", "The values leave out spin–orbit coupling.", "The remaining notes are on the crystal's structure and ground state.", "In our tests on oxides, the gap in r²SCAN with a U missed measured ones by 0.5 eV on average, and was about as often too wide as too narrow.", "r²SCAN+U can choose the wrong magnetic order, or give one to a crystal that really has none."], "caution": "The crystal's structure or ground state is in some doubt; see the notes after the results.", "values": {"infrared_active_lines": 16, "strongest_line_cm-1": 319, "its_intensity_km_per_mol": 4700, "total_intensity_km_per_mol": 18532, "highest_polar_longitudinal_frequency_cm-1": 843, "lines": [{"frequency_cm-1": 75, "symmetry": "Eg", "relative_intensity": null, "raman_active": true, "kinetic_energy": "Ba 49%, Re 35%, O 16%"}, {"frequency_cm-1": 88, "symmetry": "A1g", "relative_intensity": null, "raman_active": true, "kinetic_energy": "Ba 93%"}, {"frequency_cm-1": 92, "symmetry": "Eu (⊥ c)", "relative_intensity": 3, "raman_active": false, "kinetic_energy": "Ba 90%"}, {"frequency_cm-1": 96, "symmetry": "A2u (∥ c)", "relative_intensity": 10, "raman_active": false, "kinetic_energy": "Ba 72%, Re 16%"}, {"frequency_cm-1": 112, "symmetry": "A1g", "relative_intensity": null, "raman_active": true, "kinetic_energy": "Ba 91%"}, {"frequency_cm-1": 116, "symmetry": "Eg", "relative_intensity": null, "raman_active": true, "kinetic_energy": "Ba 91%"}, {"frequency_cm-1": 119, "symmetry": "A2g", "relative_intensity": null, "raman_active": false, "kinetic_energy": "O 100%", "motion": "turns ReO₆ groups"}, {"frequency_cm-1": 127, "symmetry": "Eg", "relative_intensity": null, "raman_active": true, "kinetic_energy": "Ba 48%, O 36%, Re 16%"}, {"frequency_cm-1": 129, "symmetry": "A2u (∥ c)", "relative_intensity": 0, "raman_active": false, "kinetic_energy": "Ba 66%, Co 18%"}, {"frequency_cm-1": 129, "symmetry": "Eu (⊥ c)", "relative_intensity": 26, "raman_active": false, "kinetic_energy": "Ba 55%, Re 27%, O 18%"}, {"frequency_cm-1": 144, "symmetry": "A1g", "relative_intensity": null, "raman_active": true, "kinetic_energy": "Re 67%, O 18%", "motion": "shifts ReO₆ groups"}, {"frequency_cm-1": 151, "symmetry": "Eg", "relative_intensity": null, "raman_active": true, "kinetic_energy": "O 81%", "motion": "turns ReO₆ groups"}, {"frequency_cm-1": 161, "symmetry": "A1u", "relative_intensity": null, "raman_active": false, "kinetic_energy": "O 100%", "motion": "turns ReO₆ groups"}, {"frequency_cm-1": 162, "symmetry": "Eu (⊥ c)", "relative_intensity": 0, "raman_active": false, "kinetic_energy": "O 77%, Co 16%", "motion": "turns ReO₆ groups"}, {"frequency_cm-1": 204, "symmetry": "A2u (∥ c)", "relative_intensity": 5, "raman_active": false, "kinetic_energy": "Co 75%"}, {"frequency_cm-1": 207, "symmetry": "Eu (⊥ c)", "relative_intensity": 31, "raman_active": false, "kinetic_energy": "Co 70%, O 29%"}, {"frequency_cm-1": 249, "symmetry": "A2g", "relative_intensity": null, "raman_active": false, "kinetic_energy": "O 100%", "motion": "bends ReO₆ groups"}, {"frequency_cm-1": 262, "symmetry": "Eg", "relative_intensity": null, "raman_active": true, "kinetic_energy": "O 94%", "motion": "bends ReO₆ groups"}, {"frequency_cm-1": 269, "symmetry": "Eu (⊥ c)", "relative_intensity": 5, "raman_active": false, "kinetic_energy": "O 94%", "motion": "bends ReO₆ groups"}, {"frequency_cm-1": 278, "symmetry": "A1u", "relative_intensity": null, "raman_active": false, "kinetic_energy": "O 100%", "motion": "bends ReO₆ groups"}, {"frequency_cm-1": 318, "symmetry": "Eg", "relative_intensity": null, "raman_active": true, "kinetic_energy": "O 73%, Re 26%", "motion": "bends ReO₆ groups"}, {"frequency_cm-1": 319, "symmetry": "Eu (⊥ c)", "relative_intensity": 100, "raman_active": false, "kinetic_energy": "O 67%, Re 31%", "motion": "bends ReO₆ groups"}, {"frequency_cm-1": 335, "symmetry": "A2u (∥ c)", "relative_intensity": 47, "raman_active": false, "kinetic_energy": "O 71%, Re 28%", "motion": "bends ReO₆ groups"}, {"frequency_cm-1": 427, "symmetry": "A1g", "relative_intensity": null, "raman_active": true, "kinetic_energy": "O 89%", "motion": "bends ReO₆ groups"}, {"frequency_cm-1": 442, "symmetry": "Eu (⊥ c)", "relative_intensity": 0, "raman_active": false, "kinetic_energy": "O 100%", "motion": "bends ReO₆ groups"}, {"frequency_cm-1": 444, "symmetry": "Eg", "relative_intensity": null, "raman_active": true, "kinetic_energy": "O 100%", "motion": "bends ReO₆ groups"}, {"frequency_cm-1": 450, "symmetry": "A1g", "relative_intensity": null, "raman_active": true, "kinetic_energy": "O 100%", "motion": "bends ReO₆ groups"}, {"frequency_cm-1": 459, "symmetry": "A2u (∥ c)", "relative_intensity": 0, "raman_active": false, "kinetic_energy": "O 99%", "motion": "bends ReO₆ groups"}, {"frequency_cm-1": 503, "symmetry": "Eg", "relative_intensity": null, "raman_active": true, "kinetic_energy": "O 100%", "motion": "stretches Re–O antisymmetrically"}, {"frequency_cm-1": 567, "symmetry": "Eu (⊥ c)", "relative_intensity": 37, "raman_active": false, "kinetic_energy": "O 100%", "motion": "stretches Re–O antisymmetrically"}, {"frequency_cm-1": 603, "symmetry": "A2u (∥ c)", "relative_intensity": 54, "raman_active": false, "kinetic_energy": "O 96%", "motion": "stretches Re–O antisymmetrically"}, {"frequency_cm-1": 668, "symmetry": "Eg", "relative_intensity": null, "raman_active": true, "kinetic_energy": "O 95%", "motion": "stretches Re–O antisymmetrically"}, {"frequency_cm-1": 681, "symmetry": "Eu (⊥ c)", "relative_intensity": 69, "raman_active": false, "kinetic_energy": "O 94%", "motion": "stretches Re–O antisymmetrically"}, {"frequency_cm-1": 722, "symmetry": "A1g", "relative_intensity": null, "raman_active": true, "kinetic_energy": "O 93%", "motion": "stretches Re–O antisymmetrically"}, {"frequency_cm-1": 828, "symmetry": "A2u (∥ c)", "relative_intensity": 6, "raman_active": false, "kinetic_energy": "O 99%", "motion": "stretches Re–O symmetrically"}, {"frequency_cm-1": 837, "symmetry": "A1g", "relative_intensity": null, "raman_active": true, "kinetic_energy": "O 99%", "motion": "stretches Re–O"}]}, "structure": {"cell": {"a": 5.715, "c": 27.807}, "sites": [["Ba", "6c", 0, 0, 0.131], ["Ba", "6c", 0, 0, 0.2919], ["Co", "3a", 0, 0, 0], ["Re", "6c", 0, 0, 0.4192], ["O", "18h", 0.1562, 0.8438, 0.4541], ["O", "18h", 0.1567, 0.8433, 0.6229]], "relaxed_in": "r²SCAN+U (U = 2.3 eV on Co)", "starting_structure": "a calculated one from the Materials Project"}, "ground_state": {"method": "r²SCAN+U", "program": "dft", "energy_above_hull_meV_per_atom": 0, "magnetic_order": "ferromagnetic", "kind_of_order_is_decided_in_this_method": false}, "notes_on_the_results": {"notes": ["The Born charges, as means over directions and each element's atoms, are 2.95 for Ba, 2.83 for Co, 7.27 for Re and −2.43 for O. A line's dipole needn't follow from the mean Born charges, since their principal values run from −4.13 to −1.50 for O.", "The remaining notes are on the crystal's structure and ground state.", "The magnetic order is undecided, since the lowest states are too close to rank with confidence.", "The gap depends on the order: in r²SCAN+U and on the same k-points, another state, with opposed spins and no net moment, has a gap that is 0.11 eV wider."]}, "run_times": {"this_property": ["r²SCAN+U finite-difference Γ-point phonons with their ground state (19 atoms, 64 k-points, spin-polarised): 5.5 min on 16 vCPUs (Intel Xeon).", "r²SCAN+U single point with Berry-phase polarisation, 16 runs (19 atoms, 5×5×5 k-mesh, spin-polarised): 12 to 56 s each on 16 vCPUs, summing to 8.2 min.", "HSE06 single point (19 atoms, 25 k-points, spin-polarised): 1.8 min on 16 vCPUs (AMD EPYC).", "HSE06 DFPT permittivity and Born charges with their ground state (19 atoms, 25 k-points, further k-points of its own for the field's response, spin-polarised): 3.3 min on 32 vCPUs (AMD EPYC).", "Together these used 5.9 vCPU-hours."]}}